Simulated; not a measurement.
{"formula": "Fe2MnGa", "space_group": "I4/mmm", "property": "relaxed structure and ground state", "method": {"name": "r²SCAN", "program": "dft", "in_general": "The crystal is relaxed with density functional theory in a plane-wave PAW code, using r²SCAN, a meta-GGA functional, with spin. DFT starts from a learned potential's guess (PET-MAD or PET-OMat) where that lies near the starting structure, and from the starting structure too where the guess goes far. A few collinear magnetic orders are tried wherever a moment survives, and the relaxation keeps the starting symmetry unless such an order lowers it. All this is at 0 K, for perfectly ordered crystals, without zero-point energy, spin–orbit coupling, a Hubbard U or long-range dispersion forces.", "caveats": ["In our tests r²SCAN made most magnetic metals' net moments too large, a few by over half. A weak moment can be several times too large, and even a large one may not be real.", "r²SCAN puts the magnetic metals Cr, Fe and Co too low in energy beside many of their compounds, so one that has been made can seem unstable, most of all where that element is among its competing phases. In our tests, the formation energies of CoSb, Co₂P, Zr₂Co, HfCo₂, FeGe, FeSi and Cr₃Si lay about 0.1 to 0.2 eV per atom above measured ones, but those of Pt's alloys with Cr or Fe (CrPt₃, FePt, FePt₃ and Fe₃Pt) lay about as far below."]}, "notes": ["r²SCAN puts the magnetic metals Cr, Fe and Co too low in energy beside many of their compounds, so one that has been made can seem unstable, most of all where that element is among its competing phases. In our tests, the formation energies of CoSb, Co₂P, Zr₂Co, HfCo₂, FeGe, FeSi and Cr₃Si lay about 0.1 to 0.2 eV per atom above measured ones, but those of Pt's alloys with Cr or Fe (CrPt₃, FePt, FePt₃ and Fe₃Pt) lay about as far below.", "In our tests r²SCAN made most magnetic metals' net moments too large, a few by over half. A weak moment can be several times too large, and even a large one may not be real."], "caution": "Some of these results are doubtful; see the notes after them.", "structure": {"cell": {"a": 3.628, "c": 7.753}, "sites": [["Fe", "4d", 0, 0.5, 0.25], ["Mn", "2a", 0, 0, 0], ["Ga", "2b", 0, 0, 0.5]], "relaxed_in": "r²SCAN", "starting_structure": "a calculated one from the Materials Project", "before_relaxation": {"space_group": "Fm-3m", "cell": {"a": 5.693}, "sites": [["Fe", "8c", 0.25, 0.25, 0.25], ["Mn", "4a", 0, 0, 0], ["Ga", "4b", 0.5, 0.5, 0.5]]}}, "values": {"volume_Å3_per_atom": 12.75, "density_g_per_cm3": 7.69, "formation_energy_eV_per_atom": -0.054, "cohesive_energy_eV_per_atom": 3.9, "band_gap_eV": 0.0, "magnetic_order": "antiferromagnetic", "net_spin_moment_μB_per_formula_unit": 0.0, "largest_atomic_spin_moment_μB": 3.5}, "notes_on_the_results": {"notes": ["Relaxed Fe₂MnGa: space group I4/mmm, 4 atoms in the primitive cell, 12.75 Å³ per atom, 7.69 g/cm³", "The crystal began in space group Fm-3m with 4 atoms in the primitive cell, and lost some of that symmetry.", "Neighbours: Fe has 4 Fe at 2.57 Å, 4 Mn at 2.65 Å and 4 Ga at 2.65 Å [cuboctahedron]. Mn has 4 Ga at 2.57 Å and 8 Fe at 2.65 Å [cuboctahedron]. Ga has 4 Mn at 2.57 Å and 8 Fe at 2.65 Å [cuboctahedron]. The shortest Mn–Mn distance is 3.63 Å and Ga–Ga 3.63 Å.", "Formation energy: −0.054 eV per atom, from ferromagnetic bcc Fe (space group Im-3m), antiferromagnetic δ-Mn (space group Im-3m, lower in r²SCAN than its usual form) and α-Ga (space group Cmce).", "Magnetism: undecided, since a start with parallel spins from this structure ends lower. The results here are for the lowest order that the search found, which is antiferromagnetic, with no net moment. Spins are parallel out to 2.57 Å, and opposed in half of the Fe–Mn pairs at 2.65 Å and in none of the Fe–Fe pairs at 3.63 Å. The spins form (001) layers 1.9 Å apart, two up and two down. In the usual cubic axes of the undistorted crystal, they are (100) layers. The moments within atomic spheres, whose radii are about 0.4 of each atom's shortest bond and so grow with it, are Fe ±2.62, Mn ±3.50, Ga ±0.05 μB.", "This is the lowest state, but for one that is told of below, found from 26 collinear starts. On one structure from earlier in the search, far from the final one, rougher runs with fewer k-points give the states these energies in meV per Fe or Mn atom, by the share of pairs that are opposed: this order (half of Fe–Mn at 2.65 Å and 1/3 of Fe–Fe at 3.07 Å), −95; half of Fe–Mn at 2.65 Å and 2/3 of Fe–Fe at 3.07 Å, −6.5; parallel, 0; Fe opposed to Mn (all of Fe–Mn at 2.65 Å and none of Fe–Fe at 3.07 Å), +3.0. With each relaxed and with the full k-points, this state lies 153 meV per Fe or Mn atom below parallel spins. The list leaves out further states, from +1.8 up.", "A start with parallel spins that is relaxed from this order's structure ends 0.4 meV per Fe or Mn atom below it, whether or not its spins stayed parallel, which leaves the order in doubt. So the larger difference holds a change of structure, and isn't counted as a coupling of the spins.", "Band gap (r²SCAN): none, so it is a metal. The density of states at the Fermi level, averaged over about 0.1 eV, is 0.84 per eV per atom."], "on_the_method": {"caveats": ["A start with parallel spins that is relaxed from this order's structure ends 0.4 meV per Fe or Mn atom below it, whether or not its spins stayed parallel, which leaves the order in doubt. So the larger difference holds a change of structure, and isn't counted as a coupling of the spins."]}}, "run_times": {"this_calculation": ["The learned potential PET-OMat, first guess at the structure, which DFT may not use (4 atoms): 9 s on 4 vCPUs (AMD EPYC).", "r²SCAN single point, 29 runs: from 4 s (4 atoms, 9×9×9 k-mesh, spin-polarised, light settings) to 22 s (8 atoms, 968 k-points, spin-polarised) on 4 vCPUs (AMD EPYC), summing to 4.0 min.", "r²SCAN relaxation, 2 runs (4 atoms, 9×9×9 k-mesh, spin-polarised): 7 s (5 steps) and 14 s (7 steps) on 4 vCPUs (AMD EPYC).", "r²SCAN relaxation, 7 runs (spin-polarised): from 5 s (8 atoms, 384 k-points, 3 steps) to 16 s (8 atoms, 384 k-points, 8 steps) on 16 vCPUs (AMD EPYC), summing to 82 s.", "r²SCAN single point, 4 runs (8 atoms, spin-polarised, light settings): from 9 s to 46 s (both of those: 256 k-points) on 4 vCPUs (AMD EPYC), summing to 82 s.", "r²SCAN single point with band energies (8 atoms, 968 k-points, bands at 205 k-points, spin-polarised): 19 s on 16 vCPUs (AMD EPYC).", "Together these used 50 vCPU-minutes."]}}